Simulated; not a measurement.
{"formula": "C8H4Cl2N2S2", "space_group": "P-1", "property": "orbital make-up of the electronic states", "method": {"name": "r²SCAN+rVV10, with Löwdin's projections of the states", "program": "our DFT code", "known_error": "In our tests on 61 crystals, our DFT code and VASP agreed within 0.05 eV on a centre and 1 point on a share nine times in ten, but another choice of orbitals often changes a share by 10 to 60% of itself, and typically moves a centre by 0.1 eV, or by 0.3 for an early metal's d and 0.7 for a metal's p."}, "notes": ["Our DFT code projects the states on free atoms' orbitals, made orthogonal by Löwdin's method, and our own script averages over energy, so counts and shares are approximate.", "A shell's centre is the mean energy of the middle 80% of its filled states, over all its element's atoms, and its marks are the means around their 10% and 90% points. Its count includes its share of the bonds, so a formally empty shell has one too.", "What a shell has below the lowest energy that is counted, as in the 2s bands of N, O and F, is left out, so its count can be short.", "Energies are from the valence-band top, and states are counted down to −12 eV. A shell may have gaps between its marks, so its centre is a mean and needn't be a level. Weight in a distant band can pull a mark far out, and the centre too.", "The shares of the highest filled and the lowest empty state are means over any states that are degenerate with them. Those within 0.3 eV can differ, since a flatter band nearby can outweigh that state.", "The rest of the states lies in shells that aren't named, such as most elements' outer s, or in no orbital, as between the atoms."], "caution": "The crystal's structure or ground state is in some doubt; see the notes after the results.", "values": {"filled_shells": {"C 2p": {"electrons_per_atom": 2.6, "centre_eV": -5.77, "lower_mark_eV": -9.4, "upper_mark_eV": -1.8}, "H 1s": {"electrons_per_atom": 0.6, "centre_eV": -5.79, "lower_mark_eV": -8.8, "upper_mark_eV": -3.4}, "N 2p": {"electrons_per_atom": 3.4, "centre_eV": -4.4, "lower_mark_eV": -7.6, "upper_mark_eV": -2.9}, "S 3p": {"electrons_per_atom": 3.6, "centre_eV": -4.45, "lower_mark_eV": -8.4, "upper_mark_eV": -1.2}, "Cl 3p": {"electrons_per_atom": 5.0, "centre_eV": -4.22, "lower_mark_eV": -7.6, "upper_mark_eV": -2.4}}, "shares_within_0.3_eV_of_the_valence_band_top_percent": {"C 2p": 63, "S 3p": 21, "Cl 3p": 12, "H 1s": 1, "N 2p": 1, "the rest": 2}, "shares_within_0.3_eV_of_the_conduction_band_bottom_percent": {"C 2p": 44, "N 2p": 26, "S 3p": 22, "Cl 3p": 5, "the rest": 4}, "shares_of_the_highest_filled_state_percent": {"C 2p": 61, "S 3p": 21, "Cl 3p": 15, "H 1s": 1, "the rest": 1}, "shares_of_the_lowest_empty_state_percent": {"C 2p": 48, "N 2p": 26, "S 3p": 16, "Cl 3p": 5, "H 1s": 1, "the rest": 4}}, "structure": {"cell": {"a": 5.607, "b": 11.504, "c": 15.963, "alpha": 71.63, "beta": 90.24, "gamma": 89.99}, "sites": [["C", "2i", 0.0189, 0.2294, 0.2363], ["C", "2i", 0.0323, 0.3503, 0.9238], ["C", "2i", 0.0966, 0.1644, 0.0243], ["C", "2i", 0.097, 0.7921, 0.9415], ["C", "2i", 0.1432, 0.6738, 0.004], ["C", "2i", 0.1787, 0.251, 0.9421], ["C", "2i", 0.1969, 0.1448, 0.5638], ["C", "2i", 0.2222, 0.7895, 0.7891], ["C", "2i", 0.2425, 0.1668, 0.4647], ["C", "2i", 0.233, 0.8548, 0.8599], ["C", "2i", 0.339, 0.3411, 0.5988], ["C", "2i", 0.3326, 0.7307, 0.3155], ["C", "2i", 0.358, 0.2149, 0.6043], ["C", "2i", 0.444, 0.8263, 0.3438], ["C", "2i", 0.4668, 0.6274, 0.3494], ["C", "2i", 0.4928, 0.1608, 0.445], ["H", "2i", 0.0111, 0.1699, 0.5693], ["H", "2i", 0.1447, 0.1003, 0.4419], ["H", "2i", 0.1774, 0.2571, 0.4252], ["H", "2i", 0.1676, 0.9486, 0.832], ["H", "2i", 0.2155, 0.0471, 0.599], ["H", "2i", 0.3076, 0.6995, 0.8135], ["H", "2i", 0.3201, 0.841, 0.7302], ["H", "2i", 0.4218, 0.8607, 0.8752], ["N", "2i", 0.2123, 0.2473, 0.2546], ["N", "2i", 0.1857, 0.4248, 0.5582], ["N", "2i", 0.3038, 0.5905, 0.0072], ["N", "2i", 0.3058, 0.8412, 0.5697], ["S", "2i", -0.0044, 0.4857, 0.8423], ["S", "2i", 0.2186, 0.5584, 0.57], ["S", "2i", 0.2973, 0.4679, 0.092], ["S", "2i", 0.4785, 0.4809, 0.3455], ["Cl", "2i", 0.0871, 0.753, 0.2493], ["Cl", "2i", 0.2258, 0.0245, 0.0681], ["Cl", "2i", 0.3396, 0.9729, 0.3115], ["Cl", "2i", 0.4114, 0.2287, 0.8804]], "relaxed_in": "r²SCAN+rVV10", "starting_structure": "a measured one from the Crystallography Open Database"}, "ground_state": {"method": "r²SCAN+rVV10", "program": "our DFT code", "energy_above_hull_meV_per_atom": 368, "magnetic_order": "none"}, "notes_on_the_results": {"notes": ["The remaining notes are on the crystal's structure and ground state.", "Its volume ends 6% smaller than in the measured structure from which it began. The calculation leaves out thermal and zero-point expansion.", "In our tests on crystals of molecules, so narrow a gap in r²SCAN+rVV10 was typically 25 to 40% narrower than HSE06's, which may itself be too narrow."]}, "run_times": {"this_property": ["Our DFT code, r²SCAN+rVV10 single point with density of states (72 atoms, 45 k-points, 200-point k-mesh for the density of states): 2.7 min on 16 vCPUs (AMD EPYC)."]}}